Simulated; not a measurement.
{"formula": "K2EuBe2F8", "space_group": "R-3m", "property": "magnetocrystalline anisotropy and orbital moments", "method": {"name": "r²SCAN with spin–orbit coupling, in the projected form, by second variation, and then self-consistently", "program": "dft", "known_error": "On insulators of Gd and Eu in our tests, the results that passed our checks missed the measured anisotropy by up to 0.4 meV for each such atom. r²SCAN has no unique form for spins that can tilt. On 60 random magnets with small cells, in the DFT code but with older PAW data and coarser k-meshes, the spin–orbit part in its multicollinear form, which we trust less, differed from the projected form's by a median of 21%, and had the other sign for 6."}, "notes": ["These values belong to the calculated collinear order, which may well not be the real one, and another order would have others.", "A half-filled f shell has next to no orbital moment, so its own anisotropy is small. In our tests on gadolinium and on compounds of it and of europium, the results that passed our checks missed the measured anisotropy by up to 0.4 meV for each such atom in insulators, in r²SCAN, and by up to 1.8 in metals, in PBEsol. Semilocal functionals put europium's filled f levels too high, so where they come near the Fermi level the miss can be larger. In our tests on its compounds they mostly came so near that no result passed them.", "The anisotropy is for 0 K, and includes the dipolar energy. We haven't tested the orbital moments against measurements.", "The remaining notes are on the crystal's structure and ground state.", "r²SCAN can make the volume of a compound of divalent Eu 5% too small.", "r²SCAN puts europium's filled 4f states too high, so the real gap may be much wider than r²SCAN's.", "r²SCAN can choose the wrong magnetic order, or give one to a crystal that really has none."], "caution": "Some of these results are doubtful; see the notes after them.", "structure": {"cell": {"a": 5.371, "c": 20.471}, "sites": [["K", "6c", 0, 0, 0.2018], ["Eu", "3a", 0, 0, 0], ["Be", "6c", 0, 0, 0.4027], ["F", "6c", 0, 0, 0.3274], ["F", "18h", 0.1575, 0.8425, 0.5726]], "relaxed_in": "r²SCAN", "starting_structure": "a calculated one from the Open Quantum Materials Database"}, "values": {"anisotropy_constant_MJ_per_m3": 0.1, "anisotropy_energy_meV_per_magnetic_atom": 0.11, "easy_axis": "c", "direction_is_clear_of_the_known_error": false, "spin_magnetisation_T": 0.48, "orbital_moments_μB": {"spins along c": {"Eu": 0.008}, "spins along a": {"Eu": 0.008}}}, "ground_state": {"method": "r²SCAN", "program": "dft", "energy_above_hull_meV_per_atom": 0, "magnetic_order": "ferromagnetic", "kind_of_order_is_decided_in_this_method": false}, "notes_on_the_results": {"notes": ["Spin–orbit coupling is added to the collinear state by second variation, and then self-consistently. In r²SCAN the spin moments within atomic spheres are Eu 6.82 μB. Without spin–orbit coupling, and on a rough k-mesh, the gap is about 1.4 eV. With the coupling, the narrowest in the self-consistent runs is 1.13 eV.", "The easy axis comes out as c. Spins at right angles to it, along a, cost 0.110 meV per magnetic atom more, so K = 0.103 MJ/m³. K is less than semilocal functionals can miss by for half-filled f shells, so which direction is easier isn't settled.", "In meV per magnetic atom, the energy along a less that along c is made of +0.150 from spin–orbit coupling in second variation, +0.001 from making it self-consistent and −0.041 from the dipolar fields between the atoms (without a sample's shape). Half the change in each element's spin–orbit energy is K +0.000, Eu +0.177, Be +0.000, F −0.003. That splits what two elements cause together equally between them, and would add up to the first part if second order were exact.", "Orbital moments are means over a site's atoms, projected on orthogonalised (Löwdin) atomic orbitals, in second variation, and positive where parallel to the atom's spin.", "The anisotropy field 2|K|/M would be 0.54 T and the hardness 0.75, but no field, magnetic hardness or energy product is given as a value, since K's sign isn't settled.", "The dipolar part is summed over the spin density of the run without spin–orbit coupling. It leaves out each atom's field on itself, taking an atom to be all the points that lie nearest to it. With touching spheres as the atoms, it would be −0.045 meV per magnetic atom, in place of −0.041.", "In its projected form, r²SCAN sees the spin density only along the direction that is being tested, so a tilt of the spins away from that direction has no exchange field.", "The finest k-mesh has 864 points, with a smearing of 0.05 eV. The directions are compared by their free energies at that smearing. The PAW data and the cutoff, of 627 eV, are the defaults of the DFT code.", "The remaining notes are on the crystal's structure and ground state.", "The magnetic order is undecided, since the lowest states are too close to rank with confidence.", "The gap depends on the order: in r²SCAN and on the same k-points, another state, with opposed spins and no net moment, has a gap that is 0.12 eV wider."]}, "run_times": {"this_property": ["r²SCAN single point (13 atoms, 108 k-points, spin-polarised): 8 s on 8 vCPUs (Intel Xeon).", "NumPy and SciPy, dipolar sum over the spin density: 5 s on 8 vCPUs (Intel Xeon).", "r²SCAN single point with force-theorem magnetic anisotropy, continued from the converged state (13 atoms, 108 k-points, 864-point k-mesh for the non-self-consistent bands, spin-polarised): 54 s on 8 vCPUs (Intel Xeon).", "r²SCAN+SOC single point, 2 runs (13 atoms, 864 k-points, non-collinear): 2.0 to 4.7 min each on 8 vCPUs (Intel Xeon).", "Together these used 63 vCPU-minutes."]}}